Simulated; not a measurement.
{"material": "amorphous Ta₆₁Sr₃₉ oxide", "nominal_atomic_percent": {"O": 65.69, "Sr": 13.38, "Ta": 20.93}, "how_its_cells_were_made": "The learned potential PET-MAD-S 1.6 cooled 6 melts of about 97 atoms (starting temperature 4300 to 4400 K) at 95 to 97 K/ps, with its pressure corrected to DFT's, to 45% of their starting temperature, and then to 300 K in a few ps. VASP, in r²SCAN+rVV10 without spin, then relaxed each glass's atoms and volume at 0 K. Springs kept the hot anions from pairing. So fast a quench leaves more disorder than a real glass has, and the composition may really crystallise or unmix.", "cell": "Number 4 of 6. One cell's values scatter about the glass's.", "atoms_in_the_cell": {"O": 68, "Sr": 13, "Ta": 22}, "structure": {"method": "A learned potential's quench, last relaxed in r²SCAN+rVV10 by our DFT code.", "cubic_cell_side_angstrom": 11.557, "positions_angstrom": {"O": [[9.55, 6.98, 2.72], [3.05, 7.5, 9.64], [3.14, 9.81, 7.67], [7.62, 8.37, 0.49], [2.68, 10.54, 3.55], [2.0, 8.76, 5.35], [5.36, 5.13, 0.12], [10.83, 9.78, 6.73], [6.58, 0.32, 7.67], [2.78, 3.58, 4.42], [8.98, 4.13, 9.81], [1.11, 11.44, 6.3], [2.44, 5.55, 11.51], [4.1, 2.82, 1.41], [11.5, 2.93, 9.72], [5.62, 9.37, 8.36], [8.24, 5.25, 6.82], [5.2, 7.55, 10.96], [2.61, 2.68, 10.38], [8.76, 11.54, 6.18], [1.27, 3.19, 0.92], [10.92, 1.93, 5.15], [2.05, 0.98, 2.25], [10.22, 7.16, 0.24], [11.49, 0.5, 11.02], [3.29, 9.06, 1.76], [5.36, 5.69, 5.74], [0.72, 7.92, 7.69], [2.42, 7.07, 3.34], [1.35, 9.53, 11.46], [1.39, 3.21, 7.25], [6.25, 6.91, 2.17], [10.19, 7.09, 5.97], [0.92, 10.41, 8.91], [2.61, 5.66, 6.37], [10.46, 11.1, 4.17], [5.44, 2.55, 4.6], [4.61, 11.27, 5.74], [4.31, 5.0, 8.99], [10.64, 1.49, 2.43], [4.94, 8.17, 4.27], [10.44, 1.11, 7.68], [10.12, 4.53, 4.75], [8.29, 2.22, 3.94], [8.65, 0.2, 9.71], [6.82, 2.14, 11.44], [8.7, 0.34, 1.13], [3.07, 0.04, 0.18], [10.15, 9.82, 0.53], [11.05, 4.98, 11.38], [4.17, 3.36, 6.99], [9.63, 3.86, 2.05], [8.26, 5.55, 0.59], [4.05, 0.58, 8.71], [8.36, 8.45, 7.69], [1.56, 5.11, 9.17], [8.88, 9.78, 2.74], [4.87, 5.02, 3.41], [7.51, 6.66, 9.94], [6.05, 10.75, 11.19], [6.07, 0.71, 2.31], [7.42, 7.36, 5.16], [8.02, 2.56, 7.97], [0.36, 10.38, 2.16], [10.22, 6.47, 8.82], [7.52, 5.19, 3.89], [10.32, 9.05, 9.48], [0.32, 5.49, 2.6]], "Sr": [[6.72, 0.4, 4.68], [2.7, 1.09, 4.71], [0.79, 6.43, 4.99], [10.27, 3.7, 7.59], [2.71, 4.89, 2.29], [0.76, 7.25, 10.15], [5.64, 2.57, 9.06], [6.34, 7.05, 7.57], [7.65, 9.48, 9.81], [9.64, 2.2, 11.27], [1.46, 1.19, 8.65], [6.42, 3.37, 2.3], [3.93, 9.65, 10.41]], "Ta": [[2.74, 1.92, 0.71], [4.86, 10.92, 7.56], [1.1, 3.95, 10.67], [9.17, 8.43, 1.45], [3.21, 8.64, 3.75], [2.16, 10.62, 1.66], [6.85, 0.47, 0.68], [1.44, 9.55, 7.03], [3.91, 6.11, 10.46], [10.37, 5.56, 1.64], [8.45, 0.81, 7.96], [9.18, 5.83, 10.3], [6.04, 6.49, 4.08], [10.15, 8.17, 7.65], [10.21, 11.19, 2.28], [10.69, 0.13, 5.95], [6.57, 6.55, 0.36], [8.77, 5.92, 5.25], [11.47, 10.31, 10.52], [9.95, 2.8, 3.73], [2.68, 4.45, 7.67], [4.45, 3.99, 5.11]]}}, "density": {"method": "The volume that VASP's r²SCAN+rVV10 gave after the learned potential's quench.", "known_error": "It was 4% from the measured density (root mean square) in 45 oxide glasses and dense films.", "g_per_cm3": 6.68}, "thermal_conductivity": {"method": "Calculated by the harmonic theory of Allen and Feldman, in r²SCAN+rVV10 without spin, by our plane-wave PAW DFT code. That relaxed the cell's atoms again at its volume, to 0.003 eV/Å, and found its force constants by perturbation theory, at 500 eV and Γ. They were interpolated to 4×4×4 wavevectors, with the long-ranged forces of the Born charges. A mode's diffusivity sums its couplings to the others by the heat flux, and we gave that sum's delta function a Gaussian's standard deviation of 0.93 meV, which is four spacings of the lower half of the modes. The modes have Bose–Einstein statistics, and the structure is frozen at every temperature. Anharmonicity, the long free paths of sound waves, any electrons' heat and a film's interfaces are left out.", "known_error": "It usually reads low, and it failed its check on films. For about 55 bulk oxide glasses at room temperature, it gave a median 0.8 of the measured value, and 0.65 to 1.1 for eight in ten. About a quarter of those were measured as diffusivities, which we multiplied by our own heat capacities. For 19 oxide and nitride films the median was 0.8 too, but that range was 0.5 to 1.6, and it predicted the changes between one laboratory's films no better than assuming none. In–Zn and In–Ga–Zn oxides read 0.45 to 0.75, and no oxide of Hf or Zr could be checked. Other temperatures are nearly unchecked, and the cold values can be much lower still, as Si₃N₄'s was at 100 K.", "at_300_k_w_per_m_k": 0.582, "along_x_y_and_z_at_300_k_w_per_m_k": [0.562, 0.562, 0.622], "by_temperature_w_per_m_k": {"100 K": 0.341, "150 K": 0.434, "200 K": 0.499, "250 K": 0.547, "300 K": 0.582, "400 K": 0.627, "500 K": 0.653, "600 K": 0.669}}, "dielectric_response": {"method": "Perturbation theory in r²SCAN+rVV10 by our DFT code, on a shifted 2×2×2 mesh, with the ions' part from the harmonic modes at Γ. One soft mode can dominate that part in a cell.", "known_error": "These weren't themselves checked against measurements. In 356 oxide cells both constants were a median 2% above those of a method in VASP, whose static constant erred by about 25% against measured oxides. That one was 1.6 to 1.8 times too high for five of nine films with much La or Zr, and only 0.4 to 0.6 of the four highest measured constants, those of Nb₂O₅, SrTa₂O₆, LaLuO₃ and a bismuth borate.", "electronic_dielectric_constant": 3.64, "static_dielectric_constant": 15.0, "mean_born_charges_e": {"O": -2.2, "Sr": 2.64, "Ta": 5.23}}, "run_times": ["r²SCAN+rVV10 relaxation, perturbation theory with a field and Allen–Feldman sums in our DFT code (103 atoms): 728 s on 16 vCPUs (AMD EPYC)."]}